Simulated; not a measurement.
{"formula": "Ag6ZnGa8", "space_group": "R-3", "property": "Bader charges", "method": {"name": "r²SCAN, with Bader's analysis of the density", "program": "our DFT code", "known_error": "In our tests on over 100 crystals, our DFT code's and VASP's mean charges of an element differed by 0.01 e in the median, and by about 0.3 e at most, in perchlorates, where our DFT code's match a calculation with all the electrons."}, "notes": ["A Bader charge is not an oxidation state: in a salt it's usually smaller, and in an alloy it also counts how the atoms share the space.", "Our own script averages the atoms' charges, and gives any maximum of the density on a bond between two like atoms of a non-metal or metalloid to those atoms.", "Electrons between the atoms, as in an electride, count as an atom's unless the density has a maximum there."], "structure": {"cell": {"a": 7.757, "c": 15.738}, "sites": [["Ag", "18f", 0.0165, 0.3055, 0.7049], ["Zn", "3a", 0, 0, 0], ["Ga", "6c", 0, 0, 0.4097], ["Ga", "18f", 0.0015, 0.3193, 0.2034]], "relaxed_in": "r²SCAN", "starting_structure": "a calculated one from the Alexandria database"}, "values": {"mean_charges_e": {"Ag": -0.24, "Zn": 0.34, "Ga": 0.13}, "mean_basin_volumes_Å3": {"Ag": 19.0, "Zn": 16.4, "Ga": 17.8}}, "ground_state": {"method": "r²SCAN", "program": "our DFT code", "energy_above_hull_meV_per_atom": 104, "magnetic_order": "none"}, "run_times": {"this_property": ["Our DFT code, r²SCAN single point with Bader charges (15 atoms, 7×7×7 k-mesh): 18 s on 16 vCPUs (Intel Xeon)."]}}